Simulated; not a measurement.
{"formula": "Na2CoHfF8", "space_group": "Cmmm", "property": "refractive index and optical absorption", "method": {"name": "r²SCAN+U by independent particles, moved to HSE06's gap, without excitons, local fields, phonons or spin–orbit coupling", "program": "dft", "known_error": "We have no test on magnets, and in our tests on 54 other crystals with direct gaps over 1.2 eV, it missed the refractive index measured below the gap by 3% on average."}, "notes": ["In a magnet one shift for all transitions is crude, and those within an ion's own shell, which colour many such crystals, are missing.", "The onsets share the error of HSE06's gap. In our tests on 44 magnetic insulators of 3d metals, HSE06 missed the measured gap, mostly an edge of absorption, by 0.7 eV on average, and was usually too wide.", "Coordinates of k are in the reciprocal axes of the conventional cell.", "The remaining notes are on the crystal's structure and ground state.", "In our tests on five chlorides and bromides, the gap in r²SCAN with a U was up to 1.5 eV too narrow. We have tested no fluoride, whose gap may be several eV too narrow.", "r²SCAN+U can choose the wrong magnetic order, or give one to a crystal that really has none."], "caution": "The crystal's structure or ground state is in some doubt; see the notes after the results.", "structure": {"cell": {"a": 6.931, "b": 7.249, "c": 6.594}, "sites": [["Na", "4k", 0, 0, 0.2358], ["Co", "2b", 0.5, 0, 0], ["Hf", "2c", 0.5, 0, 0.5], ["F", "4g", 0.2268, 0, 0], ["F", "4h", 0.2129, 0, 0.5], ["F", "8n", 0, 0.3176, 0.2691]], "relaxed_in": "r²SCAN+U (U = 2.3 eV on Co)", "starting_structure": "a calculated one from the Alexandria database"}, "values": {"refractive_index_at_long_wavelengths": 1.44, "electronic_permittivity": 2.08, "refractive_index_at_589_nm": 1.45, "refractive_index_at_589_nm_by_polarisation": {"along a": 1.46, "along b": 1.43, "along c": 1.46}, "birefringence_at_long_wavelengths": 0.035, "birefringence_at_589_nm": 0.037, "abbe_number": 79, "onset_of_direct_absorption_at_1_per_μm_eV": 6.98, "onset_above_band_gap_eV": 1.94, "onset_of_direct_absorption_at_10_per_μm_eV": 7.23, "direct_absorption_at_589_nm_per_μm": 0, "efficiency_of_an_ideal_solar_cell_0.5_μm_thick_by_direct_absorption_percent": 0.0}, "ground_state": {"method": "r²SCAN+U", "program": "dft", "energy_above_hull_meV_per_atom": 73, "magnetic_order": "ferromagnetic", "kind_of_order_is_decided_in_this_method": false}, "notes_on_the_results": {"notes": ["Every transition is moved up by 1.28 eV, which makes the least direct gap 5.05 eV, as in HSE06. The band gap in HSE06 is 5.03 eV, and without phonons nothing is absorbed between the two.", "The transition across r²SCAN+U's least direct gap, at the zone-boundary point k = (0, 1, 0), is forbidden or nearly so: its Kane energy 2|p|²/m is under 0.01 eV. No transition at that point up to 3.0 eV higher has a mean Kane energy of 1 eV.", "Direct absorption that is under 1 per μm, but can still matter in a thick piece, begins at the least direct gap of 5.05 eV.", "Some polarisation reaches 1 per μm at 6.93 eV, and each has done so by 7.72 eV. But they don't all reach it at once until 8.57 eV. By axis, it is first reached at 7.19 eV along a, 7.72 eV along b and 6.93 eV along c.", "Up to 12 eV, the mean ε₂, smoothed by 0.1 eV, has peaks of 0.60 at 7.3 eV and 3.2 at 10.6 eV.", "The remaining notes are on the crystal's structure and ground state.", "The magnetic order is undecided, since the lowest states are too close to rank with confidence."]}, "run_times": {"this_property": ["HSE06 single point with band energies (12 atoms, 32 k-points, bands at 1 k-point, spin-polarised): 25 s on 16 vCPUs (Intel Xeon).", "r²SCAN+U single point with independent-particle optics (12 atoms, 256 k-points, 107 bands, k·p interpolation between the k-points, spin-polarised): 2.7 min on 4 vCPUs (Intel Xeon).", "r²SCAN+U single point with independent-particle optics (12 atoms, 256 k-points, 1 k-point for the optics, 32 empty bands, spin-polarised): 36 s on 16 vCPUs (Intel Xeon).", "Together these used 27 vCPU-minutes."]}}